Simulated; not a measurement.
{"formula": "Ba3Cr2O7", "space_group": "P-1", "property": "a calculation that gave no result", "of": {"calculation": "the phonons' Boltzmann equation", "settings": {"functional": "r2SCAN+U", "temperature": 300, "grain": 100}}, "method": {"name": "the phonons' Boltzmann equation, for the crystal as relaxed in r²SCAN+U (U = 1 eV on Cr)", "program": "dft"}, "notes": ["The remaining notes are on the crystal's structure and ground state.", "r²SCAN+U can choose the wrong magnetic order, or give one to a crystal that really has none.", "With a U, an order of the d orbitals can distort a crystal far more than it really does."], "caution": "Some of these results are doubtful; see the notes after them.", "structure": {"cell": {"a": 4.022, "b": 7.926, "c": 10.769, "alpha": 100.82, "beta": 100.67, "gamma": 90.12}, "sites": [["Ba", "2i", 0.317, 0.1615, 0.6383], ["Ba", "2i", 0.3184, 0.6621, 0.6377], ["Ba", "2i", 0.4989, 0.2574, 0.9994], ["Cr", "2i", 0.0966, 0.5377, 0.1901], ["Cr", "2i", 0.105, 0.0358, 0.1832], ["O", "1a", 0, 0, 0], ["O", "1c", 0, 0.5, 0], ["O", "2i", 0.0927, 0.3047, 0.1862], ["O", "2i", 0.0946, 0.7981, 0.186], ["O", "2i", 0.1764, 0.0939, 0.3627], ["O", "2i", 0.1849, 0.5974, 0.3694], ["O", "2i", 0.4039, 0.4553, 0.8085], ["O", "2i", 0.4181, 0.9558, 0.8149]], "relaxed_in": "r²SCAN+U (U = 1 eV on Cr)", "starting_structure": "a guess, made by putting other elements into a structure that a learned potential had relaxed, and scaling its cell"}, "ground_state": {"method": "r²SCAN+U", "program": "dft", "energy_above_hull_meV_per_atom": 89, "magnetic_order": "antiferromagnetic"}, "notes_on_the_results": {"notes": ["The conductivity isn't settled, since the fitted force constants miss the harmonic forces by 9.8%, where the limit is 5%. That is a failure of the fit, which in a magnet or a metal can come of the electrons changing their state as the atoms move.", "The remaining notes are on the crystal's structure and ground state.", "The crystal's relaxation began in space group I4/mmm with 12 atoms in the primitive cell, and didn't keep that symmetry.", "The pattern of the opposed spins is in doubt, since the order that was lowest in rougher runs seems to lack a change of structure by which the ground state gained.", "Against the structure on which the magnetic orders were first compared, the lowest one's relaxation strains the crystal by up to 1.5% and shifts atoms by up to 0.10 Å.", "In our tests on oxides of tetravalent or pentavalent Cr, so narrow a gap in r²SCAN with a U was typically a quarter of HSE06's. So it may be several times too narrow, though the only one that we could set against measurement was too wide."]}, "run_times": {"this_calculation": ["Drawing of randomly displaced supercells: 9 s on 4 vCPUs (AMD EPYC).", "r²SCAN+U single point, 51 runs (spin-polarised): from 4.6 min (144 atoms, 9 k-points) to 57 min (240 atoms, 2×2×2 k-mesh) on 16 vCPUs (AMD EPYC), summing to 23 h.", "r²SCAN+U single point, 23 runs (spin-polarised): from 14 min (192 atoms, 12 k-points) to 54 min (144 atoms, 36 k-points) on 32 vCPUs, summing to 12 h.", "PBEsol+U single point, 13 runs (48 atoms, spin-polarised): from 17 s (18 k-points) to 3.9 min (96 k-points) on 16 vCPUs (AMD EPYC), summing to 13 min.", "PBEsol+U search for the lowest filling of the orbitals, 2 runs (48 atoms, 4 k-points, spin-polarised, light settings): 7.2 to 8.8 min each on 4 vCPUs (AMD EPYC).", "PBEsol+U relaxation, 4 runs (48 atoms, spin-polarised): from 85 s (32 k-points, 2 steps) to 4.9 min (32 k-points, 7 steps) on 16 vCPUs (AMD EPYC), summing to 13 min.", "PBEsol+U single point with band energies, 2 runs (48 atoms, 75 k-points, spin-polarised): 3.0 min (bands at 53 k-points) and 3.7 min (bands at 129 k-points) on 16 vCPUs (AMD EPYC).", "phono3py, harmonic phonons, after a fit of force constants to given forces (24 atoms, 275 q-points): 15 min on 16 vCPUs (Intel Xeon).", "Together these used 764 vCPU-hours."]}}